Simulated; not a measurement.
{"title": "Diffusion of Be through ordered TiTaN₂, by N vacancies", "series": ["Be in conducting nitrides, on a non-metal's site", "Guests in ordered TiTaN₂, on the N site"], "method": "Plane-wave PAW DFT in our DFT code, in a neutral periodic cell of the ideal crystal, of fixed size, at 0 K, with no zero-point energy or spin–orbit coupling. The learned potential PET-OMat-S 1.0 proposed starting structures, and gives none of the values. r²SCAN relaxed them with quicker settings: a 2×2×2 k-mesh, a smearing of 0.2 eV, coarser grids, larger cores for a host's late metals, and plane waves that fade out around 390 eV. r²SCAN's energies are single points at those structures, on a 6×6×6 mesh (interpolated from a coarser one) with that cutoff at 510 eV and a search for lower electronic and magnetic states, and are extrapolated from a smearing of 0.1 eV to none. PBEsol, RPBE and optB86b-vdW gave single points on the coarse mesh, with spin only where r²SCAN has moments and with those structures stretched to each one's own lattice, and take r²SCAN's correction for the mesh. Tantalum has 13 valence electrons.", "search": "The potential found 23 forms and tried 133 paths between them. r²SCAN then made 19 relaxations, screened the saddles that could matter by single points, and made 25 climbing-image elastic bands, from bent starts. No saddle's vibrations were calculated. The search allows one vacancy, within 5.5 Å of the guest, and at most one host atom on a wrong site, so it leaves out clusters of vacancies. This is diffusion through the perfect lattice, while in a real film grain boundaries are often much faster.", "definitions": "The migration barrier is the highest saddle of the lowest path found on which the guest can travel without end, over the defect's lowest form. The pair has to travel as a whole, so the vacancy must also get round the guest, or leave it and come back. A binding energy is positive where the two attract. The activation energies are the highest saddle over the lone guest on its site, with and without the cost of making the vacancy, and hold at low temperature while few guests are paired. But where a vacancy costs less than the binding energy, most guests on these sites are paired in equilibrium, so the one with equilibrium vacancies counts from the pair, and equals the migration barrier. Clusters aren't allowed for. A guest that prefers another sort of site has to pay that difference too. A removed host atom joins its own pure element (hexagonal close-packed Ti; body-centred cubic Ta; N₂ gas), so energies for different sites aren't for one equilibrium. A relaxation volume is by how much the defect would swell the crystal at a fixed shape (which the bulk modulus also assumes), and directions are on the conventional cell's three axes.", "known_errors": "Against measurements, the main method's activation energies with equilibrium vacancies, taken at a pure element's chemical potential or midway between the two and not at these records' narrower limits, were 51% off on average (2.25 eV, and at worst 101% too high, for Mo in MoSi₂) for 10 cases in TiC, ZrC, NbC, NiAl, MoSi₂, TiSi₂, CoSi₂ and TiN, and 9 were too high. That misses our mark for the values. The other functionals erred alike. The cell's size and the search's limits explain a part. The rest, which wasn't tested, is probably that real samples are off stoichiometry, and diffuse by clusters of defects or along boundaries. So diffusion in a real film may be many decades faster. The barrier wasn't checked apart from the other terms. In tests, a final mesh 1.6 times as dense moved 9 barriers by 0.01 eV on average (0.4% of their size, and 0.03 eV at most), and 21 vacancies' formation energies by 0.03 eV on average (1.4% of their size, and 0.13 eV at most). Cells of twice the size moved 14 barriers by 0.09 eV on average (3.0% of their size, and 0.39 eV at most), and 12 vacancies' formation energies by 0.07 eV on average (2.3% of their size, and 0.29 eV at most). VASP in our DFT code's place moved 7 barriers by 0.01 eV on average (0.3% of their size, and 0.02 eV at most), and 4 vacancies' formation energies by 0.01 eV on average (0.3% of their size, and 0.02 eV at most). The search can miss a lower path or form. Of 53 routes that a test searched again, twice as hard and with other potentials, 4 ended with a saddle or a resting form over 0.1 eV lower, and 2 with one that much higher, by up to 23% of the barrier. Binding energies are less sure in proportion. The denser mesh moved 7 of them by 0.03 eV on average (9% of their size, and 0.06 eV at most), and the larger cells moved 10 by 0.04 eV (10%, and 0.14 eV at most).", "host": {"name": "ordered TiTaN₂", "structure": "rock salt with its two metals in the γ-LiFeO₂ order, as a model of the random alloy", "space_group": "I4_1/amd (141)", "r²SCAN lattice constants, Å": [4.319, 4.319, 8.647], "r²SCAN bulk modulus, GPa": 322, "supercell": "128 sites, at least 12.22 Å from their images", "formation energy, eV per atom": {"r²SCAN": -1.5, "PBEsol": -1.53, "RPBE": -1.12, "optB86b-vdW": -1.53}, "r²SCAN mean Bader charges, e": {"Ti": 1.74, "Ta": 2.06, "N": -1.9}}, "values": {"migration barrier, eV": {"r²SCAN": 2.54, "PBEsol": 2.62, "RPBE": 2.32, "optB86b-vdW": 2.54}, "vacancy's formation energy, eV": {"against pure N": {"r²SCAN": 1.84, "PBEsol": 2.62, "RPBE": 1.51, "optB86b-vdW": 2.46}}, "activation energy with equilibrium vacancies, eV": {"against pure N": {"r²SCAN": 4.29, "PBEsol": 4.51, "RPBE": 3.44, "optB86b-vdW": 4.45}}, "binding energy of the lowest pair, eV": {"r²SCAN": 0.09, "PBEsol": 0.74, "RPBE": 0.39, "optB86b-vdW": 0.55}, "activation energy at a fixed concentration of vacancies, eV": {"r²SCAN": 2.45, "PBEsol": 1.88, "RPBE": 1.93, "optB86b-vdW": 1.99}, "r²SCAN binding energy of a pair 5.29 Å apart, partly with the quicker settings, eV": -0.12, "the path's highest hop that moves the guest": {"in which": "the guest moves 2.8 Å", "its top over the lowest pair, eV": {"r²SCAN": 2.04, "PBEsol": 1.94, "RPBE": 1.94, "optB86b-vdW": 1.94}}, "directions": "That barrier is for travel along [0 1 0] or any equivalent. A vacancy that goes further than 5.5 Å from the guest wasn't tried, and might open more directions at that barrier.", "migration barrier in all three dimensions (an upper bound), eV": {"r²SCAN": 2.94, "PBEsol": 3.04, "RPBE": 2.83, "optB86b-vdW": 2.97}, "agreement": "r²SCAN, PBEsol, RPBE and optB86b-vdW put the migration barrier from 2.32 to 2.62 eV, a spread of 12% of r²SCAN's value."}, "rates": {"about": "Each is log₁₀ of a rate in s⁻¹, as ν exp(−E/kT) with that functional's energy. ν is 9.3 THz, the frequency in a sine-shaped well of the limiting hop's r²SCAN height, length and mass. That leaves out the entropy and the number of equivalent hops, which can add two or more decades, and an error of 0.1 eV is 0.75 decades at 400 °C.", "one pair's passages over the highest saddle": {"100 °C": {"r²SCAN": -21.3, "PBEsol": -22.4, "RPBE": -18.3, "optB86b-vdW": -21.3}, "400 °C": {"r²SCAN": -6.0, "PBEsol": -6.6, "RPBE": -4.4, "optB86b-vdW": -6.0}, "800 °C": {"r²SCAN": 1.1, "PBEsol": 0.7, "RPBE": 2.1, "optB86b-vdW": 1.0}}}, "the lowest form, in r²SCAN": {"form": "The guest is on a site of N, 0.06 Å from its centre. Empty site: N (4.3 Å from the guest).", "guest's nearest atoms' distances, Å": {"Ti": [2.16, 2.18, 2.18], "Ta": [2.2, 2.2, 2.23]}, "guest's Bader charge, e": 0.12, "guest's Bader volume, Å³": 6.2, "guest's moment, μB": 0.0, "relaxation volume, Å³": 3.1, "atoms around the guest (x y z from it, Å)": "Ti -0.07 0.00 2.16; Ti -0.02 -2.18 -0.08; Ti -0.02 2.18 -0.08; Ta -2.20 0.00 -0.07; Ta 2.20 0.00 -0.07; Ta -0.03 0.00 -2.23; N -0.03 2.17 2.09; N -0.03 -2.17 2.09; N 2.10 0.00 2.18; N 2.12 -2.22 -0.10; N 2.12 2.22 -0.10; N -2.23 0.00 2.12; N -2.23 -2.16 -0.07; N -2.23 2.16 -0.07; N -0.05 2.19 -2.22; N -0.05 -2.19 -2.22; N 2.12 0.00 -2.30; N -2.21 0.00 -2.25"}, "the highest saddle, in r²SCAN": {"on a hop in which": "an atom of N moves 3.15 Å", "that atom's nearest atoms' distances, Å": {"Ti": [1.84, 2.06, 2.39], "Ta": [1.92]}, "guest's nearest atoms' distances, Å": {"Ti": [2.15, 2.18, 2.18], "Ta": [2.17, 2.19, 2.22]}, "guest's Bader charge, e": 0.2, "guest's Bader volume, Å³": 5.8, "guest's moment, μB": 0.0, "relaxation volume, Å³": 7.5, "atoms around the guest (x y z from it, Å)": "Ti -0.02 0.02 2.15; Ta 2.17 0.02 -0.04; Ti -0.02 2.18 -0.07; Ti -0.05 -2.18 -0.08; Ta -2.19 0.03 -0.04; Ta -0.05 0.02 -2.22; N 2.12 -2.16 -0.03; N 2.13 0.00 2.16; N -0.08 -2.18 2.11; N -0.07 2.19 2.11; N 2.12 2.22 -0.12; N 2.11 0.00 -2.24; N -2.22 -0.03 2.14; N 0.03 -2.17 -2.21; N -2.21 2.18 -0.07; N -2.23 -2.18 -0.10; N -0.07 2.21 -2.23; N -2.23 0.02 -2.27"}, "path": {"about": "Energies here are r²SCAN's with the quicker settings, over form A, which is the lowest with the final ones. These hops can be repeated without end, and each round advances the guest by 2.16 Å along [0 1 0] on average.", "forms": {"A": {"energy, eV": 0.0, "form": "The guest is on a site of N, 0.06 Å from its centre. Empty site: N (4.3 Å from the guest)."}, "B": {"energy, eV": 0.26, "form": "The guest is on a site of N, 0.04 Å from its centre. Empty site: N (5.3 Å from the guest)."}, "C": {"energy, eV": 2.27, "form": "The guest is on a site of N, 0.07 Å from its centre. Empty or shared sites: N (3.0 Å from the guest), N (5.3 Å from the guest). An atom of N (4.0 Å from the guest) lies off the sites, 1.86 Å from an atom of Ti."}, "D": {"energy, eV": 0.44, "form": "The guest is on a site of N, 0.07 Å from its centre. Empty site: N (3.0 Å from the guest)."}, "E": {"energy, eV": 1.55, "form": "The guest is on a site of N, 0.15 Å from its centre. Empty or shared sites: N (2.9 Å from the guest), N (3.0 Å from the guest). An atom of N lies off the sites, 1.54 Å from the guest."}, "F": {"energy, eV": 0.32, "form": "The guest is on a site of N, 0.11 Å from its centre. Empty site: N (2.9 Å from the guest)."}}, "hops": [{"from": "A", "to": "B", "in which": "an atom of N moves 3.15 Å", "top, eV": 2.52}, {"from": "B", "to": "C", "in which": "an atom of N moves 1.56 Å", "top, eV": 2.4}, {"from": "C", "to": "D", "in which": "an atom of N moves 1.56 Å", "top, eV": 2.43}, {"from": "D", "to": "E", "in which": "an atom of N moves 1.84 Å", "top, eV": 2.0}, {"from": "E", "to": "F", "in which": "an atom of N moves 1.99 Å", "top, eV": 2.21}, {"from": "F", "to": "F", "in which": "the guest moves 2.8 Å", "top, eV": 2.02}, {"from": "F", "to": "E", "in which": "an atom of N moves 1.99 Å", "top, eV": 2.21}, {"from": "E", "to": "D", "in which": "an atom of N moves 1.84 Å", "top, eV": 2.0}, {"from": "D", "to": "C", "in which": "an atom of N moves 1.56 Å", "top, eV": 2.43}, {"from": "C", "to": "B", "in which": "an atom of N moves 1.56 Å", "top, eV": 2.4}, {"from": "B", "to": "A", "in which": "an atom of N moves 3.15 Å", "top, eV": 2.52}]}, "run_times": ["r²SCAN relaxation of the perfect supercell, in our DFT code (128 atoms): 82 s on 16 vCPUs (AMD EPYC).", "r²SCAN single points at the full cutoff, on the fine mesh with a search for lower electronic states, and on the coarse mesh, in our DFT code, 2 runs (127 to 128 atoms): 733 to 827 s each on 32 vCPUs (AMD EPYC).", "single points in PBEsol, RPBE, optB86b-vdW, in our DFT code, 2 runs (127 to 128 atoms): 118 to 195 s each on 8 vCPUs (AMD EPYC).", "relaxations of a reference crystal or molecule in each functional, in our DFT code, 10 runs (1 to 8 atoms): 5 to 110 s each on 8 vCPUs (AMD EPYC).", "a search for forms and paths with the learned potential PET-OMat-S 1.0, which only proposes structures (127 atoms): 1,790 s on 8 vCPUs (AMD EPYC).", "a stretch of the search for the lowest path, which is many r²SCAN relaxations and elastic bands, in our DFT code (127 atoms): 864 s on one H100.", "r²SCAN single points at the full cutoff, on the fine mesh with a search for lower electronic states, and on the coarse mesh, in our DFT code, 7 runs (127 to 128 atoms): 44 to 59 s each on one H100.", "single points in PBEsol, RPBE, optB86b-vdW, in our DFT code, 2 runs (127 to 128 atoms): 15 to 39 s each on one H100.", "a search for single sites' forms with the learned potential PET-OMat-S 1.0, which only proposes structures, 2 runs (127 to 128 atoms): 94 to 426 s each on 4 vCPUs (AMD EPYC).", "r²SCAN relaxations of one site, in our DFT code, 2 runs (127 to 128 atoms): 265 to 415 s each on 8 vCPUs (AMD EPYC, AMD EPYC 9755)."]}